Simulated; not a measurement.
{"formula": "SrSnBi4", "space_group": "C2/m", "property": "plasma frequency and Fermi velocity", "method": {"name": "r²SCAN+rVV10", "program": "The DFT code and BoltzTraP2 26.3.1", "known_error": "In our tests on 28 metals, its plasma frequencies missed the measured ones by 13% in the median and were mostly too high, most of all in the magnets Fe and FeSn, at 1.7 and 2.6 times the measured."}, "notes": ["BoltzTraP2 interpolated the bands from 3186 irreducible k-points. The sums over the Fermi surface are at 300 K, without spin–orbit coupling. The plasma frequency is Drude's, unscreened. All electrons are taken to have one mean free path λ, which isn't calculated. Correlations that make electrons heavier are left out."], "structure": {"cell": {"a": 16.198, "b": 8.127, "c": 6.483, "beta": 108.88}, "sites": [["Sr", "4i", 0.1994, 0, 0.2877], ["Sn", "4i", 0.4314, 0, 0.6715], ["Bi", "4g", 0, 0.2084, 0], ["Bi", "4i", 0.2945, 0, 0.8984], ["Bi", "8j", 0.1218, 0.1975, 0.6824]], "relaxed_in": "r²SCAN+rVV10", "starting_structure": "a calculated one from the Alexandria database"}, "values": {"plasma_frequency_eV": 2.82, "rms_fermi_velocity_1e5_m_per_s": 5.29, "resistivity_times_mean_free_path_1e-16_ohm_m2": 35.2, "lowest_plasma_frequency_eV": 2.51, "highest_plasma_frequency_eV": 3.17, "resistivity_times_mean_free_path_along_best_axis_1e-16_ohm_m2": 30.0, "resistivity_times_mean_free_path_along_worst_axis_1e-16_ohm_m2": 43.0}, "ground_state": {"method": "r²SCAN+rVV10", "program": "dft", "energy_above_hull_meV_per_atom": 121, "magnetic_order": "none"}, "notes_on_the_results": {"notes": ["The plasma frequency is 3.17 eV along b, 2.74 at 6° from the normal to the ab plane and 2.51 at 6° from a, with a root mean square of 2.82. On their own k-mesh, these sums have 0.37 states per eV and atom at the Fermi level.", "The resistivity times λ is 30.0 × 10⁻¹⁶ Ω m² along b, 34.8 at 8° from c and 43.0 at 8° from the normal to the bc plane, with a harmonic mean of 35.2."]}, "run_times": {"this_property": ["r²SCAN+rVV10 single point with band energies, 10 runs (12 atoms, 120 k-points): from 13 s (bands at 59 k-points) to 2.1 min (bands at 1,593 k-points) on 16 vCPUs, summing to 9.0 min.", "BoltzTraP2, band interpolation and Boltzmann transport, 4 runs (12 atoms, 5 bands): from 3 s (59 irreducible k-points) to 8 s (1,132 irreducible k-points) on 4 vCPUs (AMD EPYC), summing to 17 s.", "BoltzTraP2, band interpolation and Boltzmann transport (12 atoms, 5 bands, 3,186 irreducible k-points): 21 s on 32 vCPUs (AMD EPYC).", "Together these used 2.6 vCPU-hours."]}}